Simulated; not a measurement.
{"formula": "Rh4ZnAl3", "space_group": "I4/mmm", "property": "electric field gradients and quadrupole couplings", "method": {"name": "r²SCAN", "program": "dft", "known_error": "In our tests on 74 crystals, 83 quadrupole couplings of various elements lay typically 10% from the measured ones, and within 25% four times in five, though small ones can be far off."}, "notes": ["The gradients are for atoms at rest. Vzz is the tensor's principal value of largest size. A coupling is the size of eQVzz/h, for the isotope's tabulated quadrupole moment Q (Stone, IAEA, INDC(NDS)-0833, 2021). A site's number counts its element's sites in the structure's order."], "caution": "Some of these results are doubtful; see the notes after them.", "structure": {"cell": {"a": 4.209, "c": 11.913}, "sites": [["Rh", "8g", 0, 0.5, 0.1264], ["Zn", "2a", 0, 0, 0], ["Al", "2b", 0, 0, 0.5], ["Al", "4e", 0, 0, 0.2484]], "relaxed_in": "r²SCAN", "starting_structure": "a guess, made by putting other elements into another crystal's structure, and relaxing or resizing it with learned potentials"}, "values": {"sites": {"Rh": {"Vzz_1e21_V_per_m2": -1.09, "asymmetry": 0.89}, "Zn": {"Vzz_1e21_V_per_m2": 0.03}, "Al1": {"Vzz_1e21_V_per_m2": 0.08, "asymmetry": 0.0, "Vzz_axis": "along c", "isotope": "27Al", "quadrupole_coupling_size_MHz": 0.294, "highest_NQR_line_MHz": 0.088}, "Al2": {"Vzz_1e21_V_per_m2": -0.03}}}, "ground_state": {"method": "r²SCAN", "program": "dft", "energy_above_hull_meV_per_atom": 0, "magnetic_order": "none"}, "notes_on_the_results": {"notes": ["By Löwdin's projections, Al1's p orbital along the axis of Vzz holds 0.70 electrons, and the two across it 0.81 each on average; Al2's p orbital along the axis of Vzz holds 0.78 electrons, and the two across it 0.72 each on average. These counts move charge from anions to cations, so they compare only between sites with like neighbours, and to about 0.03 electron. In our tests an imbalance of under 0.2 electron followed the gradient poorly.", "At Rh and Zn, a coarser mesh of k-points may change the gradient by up to a quarter, or by 0.04 × 10²¹ V/m² where it is small.", "At Zn the asymmetry comes out as 0.00, and 67Zn's coupling and highest NQR line as 0.101 and 0.03 MHz. Only Vzz is given as a value, and it shows only that the gradient is near zero, since in a metal so small a one may be mostly the k-mesh's noise.", "At Al2 the asymmetry comes out as 0.00, with Vzz along c, and 27Al's coupling and highest NQR line as 0.089 and 0.027 MHz. Only Vzz is given as a value, and it shows only that the gradient is near zero, since in a metal so small a one may be mostly the k-mesh's noise.", "Where the asymmetry is near 1, Vzz's sign and axis say little."]}, "run_times": {"this_property": ["r²SCAN single point with electric field gradients (8 atoms, 4,000 k-points): 12 s on 16 vCPUs (AMD EPYC).", "r²SCAN single point with electric field gradients (8 atoms, 1,944 k-points): 19 s on 4 vCPUs (AMD EPYC).", "r²SCAN single point (8 atoms, 864 k-points): 16 s on 4 vCPUs (AMD EPYC).", "Together these used 5.5 vCPU-minutes."]}}